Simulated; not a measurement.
{"formula": "Ta4Co5As5", "space_group": "I-4", "property": "point defect", "of": {"defect": "Te on As's site", "site": ["As", "2c", 0, 0.5, 0.25]}, "method": {"name": "HSE06 supercell at one k-point, with the atoms held where r²SCAN left them after a search in PBEsol, and corrected for its size", "program": "VASP 6.6.1, with our DFT code for the band gap and the permittivities, and pydefect 0.10.1 for the correction"}, "notes": ["Only the nearest neighbours are listed, so longer bonds may be left out.", "A shallow level's depth isn't the hybrid's own, since the model takes its mass and permittivity from the study in r²SCAN. HSE06 may make the gap of a non-magnetic compound of Co far too wide, as it does pyrite's by over 1 eV, so levels may lie nearer one edge or both than is given.", "The remaining notes are on the crystal's structure and ground state.", "The gap in r²SCAN is typically 20 to 30% too narrow, by our tests."], "caution": "Some of these results are doubtful; see the notes after them.", "structure": {"cell": {"a": 8.854, "c": 5.656}, "sites": [["Ta", "8g", 0.0979, 0.2003, 0.2517], ["Co", "2a", 0, 0, 0], ["Co", "8g", 0.1061, 0.7095, 0.4876], ["As", "2c", 0, 0.5, 0.25], ["As", "8g", 0.0946, 0.2124, 0.7512]], "relaxed_in": "r²SCAN", "starting_structure": "a calculated one from the Open Quantum Materials Database"}, "values": {"host_band_gap_eV": 1.89, "stable_charges": [1, 0], "transition_levels": [{"charges": "+1/0", "above_valence_band_eV": 1.83, "below_conduction_band_eV": 0.05, "kind": "shallow donor"}]}, "ground_state": {"method": "r²SCAN", "program": "our DFT code", "energy_above_hull_meV_per_atom": 0, "magnetic_order": "none"}, "notes_on_the_results": {"notes": ["Charges from +1 to −1 were calculated, in a supercell of 56 atoms whose images lie 10.5 Å apart. There, at one mean-value k-point, away from Γ, VASP relaxed eleven defect structures with PBEsol, and then, with r²SCAN, the best at each charge that the defect held. A relaxation stops, often at its first step in the second functional, once it is predicted to gain under 4 meV more in the first or 8 meV in the second, and that gain is counted. One that runs out of steps may have up to 50 meV left. The size correction (after Kumagai and Oba) uses a static permittivity of 25. Of two sites it is on the one that is lowest at a charge of +1, by 0.34 eV in PBEsol. Its other charges were started only there, and on another site its levels may differ.", "VASP then ran HSE06 on two of the defect's structures and on the perfect cell, with the atoms held. Those are the states that were stable in r²SCAN or might become so, and the hybrid hasn't tested any other charge. The valence-band top is the perfect cell's highest level, moved by r²SCAN's step from its k-point to the true top, and the gap of 1.9 eV is HSE06's by our DFT code. These values leave out spin–orbit coupling, which narrows the ground state's gap by 0.02 eV.", "As the Fermi level rises through the gap, the defect's charge goes from +1 to 0. (+1/0) is shallow: no deeper state of its electron was found, and a hydrogen-like model with a calculated band mass of 2.3 free-electron masses binds it by roughly 0.051 eV. No negative state was found to be stable in the gap.", "Counting from the valence-band top, the study from r²SCAN's energies, in the same gap, has (+1/0) shallow, about 0.051 eV from the conduction-band bottom by a hydrogen-like model.", "At a charge of +1, it has 4 Co at 2.50 Å and 4 Ta at 2.86 Å, where As had 4 Co at 2.48 Å and 4 Ta at 2.79 Å.", "In HSE06 some of the charge is in a band at a charge of 0, so that state is left out.", "This method can miss carriers that trap themselves on low-spin Co in its oxides, so it may miss one on Co here, and a shallow level may in truth be deep. At a charge of −1 the extra electrons spread widely from each of the search's usual starting structures that settled in PBEsol, whose conduction band lies too low. So four distorted starting structures were relaxed again at a k-point where that band lies 0.22 eV higher. None gave a settled structure with those electrons localised in the gap. A DX centre isn't ruled out.", "These further numbers aren't settled. A state at a charge of 0 isn't counted, since some of the charge is in a band. If it is counted, then by HSE06's own states, at +1 and 0, (+1/0) lies 0.25 eV below the conduction-band bottom. The energy of so spread an electron depends on the cell. At its one k-point, the perfect crystal's lowest empty level lies 0.05 eV above the conduction-band bottom, and the electron gains up to 0.15 eV by exchange with itself."], "on_the_method": {"known_error": "Twenty donors' levels were 0.13 eV from measured ones on average, but the eight deeper than 0.1 eV were 0.3 off and the worst 1.2."}}, "run_times": {"this_property": ["Our DFT code, r²SCAN single point (14 atoms, 45 k-points): 15 s on 4 vCPUs (AMD EPYC).", "Our DFT code, HSE06 single point with band energies (14 atoms, 81 k-points, bands at 7 k-points): 3.9 min on 16 vCPUs (AMD EPYC).", "Our DFT code, r²SCAN single point with band energies (14 atoms, 5×5×5 k-mesh, bands at 4 k-points): 26 s on 4 vCPUs (AMD EPYC).", "Our DFT code, r²SCAN DFPT Γ-point phonons, permittivity and Born charges with their ground state (14 atoms, 96 k-points, further k-points of its own for the field's response): 77 s on 16 vCPUs (AMD EPYC).", "pydefect, finite-size charge corrections, 11 runs: 3 to 4 s each on 4 vCPUs (AMD EPYC), summing to 35 s.", "Its runs, timed or not, include those on the perfect crystal, and the semilocal search for the defect's structures."]}}